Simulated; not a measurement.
{"formula": "La3NiWO6S3", "space_group": "P6_3/m", "property": "relaxed structure and formation energy", "method": {"name": "r²SCAN", "program": "dft", "known_error": "On oxides and halides in our tests, it missed measured formation enthalpies by 0.07 eV per atom and volumes by 1% on average. Its competing phases and elements may have used any of our builds. Put on one zero, their energies agreed within 0.13 meV per atom in nine of ten, but about one magnetic run in fifty ended in another state."}, "notes": ["A learned potential took the relaxation's first steps, and DFT finished it. No distortion of lower symmetry was looked for, except any that an order of spins or orbitals brings, so the crystal may be unstable against one.", "The values with spin–orbit coupling rest on a further run, with no atom moved and the spins started along c. All the others leave it out.", "The hull is built from a list of measured and predicted phases of these elements, in the same method. Most of those were relaxed by a learned potential and then loosely by DFT, which in a few left the potential's cell as it was.", "In our tests the cohesive energies of 22 transition metals missed by 0.4 eV per atom on average, and a compound carries its elements' errors in proportion.", "Our list of phases has no other structure of this formula, so none was compared.", "Without a U, r²SCAN can turn an insulating oxide or halide with moments into a metal.", "r²SCAN can give a metal moments that are too large, or that the real one lacks, and can choose the wrong order."], "caution": "Some of these results are doubtful; see the notes after them.", "values": {"formation_energy_eV_per_atom": -2.659, "energy_above_hull_meV_per_atom": 0, "cohesive_energy_eV_per_atom": 6.25, "band_gap_eV": 0.0, "states_at_fermi_level_per_eV_per_atom": 0.09, "unenhanced_sommerfeld_coefficient_mJ_per_K2_per_mol_of_atoms": 0.2, "density_g_per_cm3": 6.67, "volume_Å3_per_atom": 15.15, "magnetic_order": "ferromagnetic", "kind_of_order_is_decided_in_this_method": false, "net_moment_μB_per_formula_unit": 1.0, "formation_energy_with_spin_orbit_eV_per_atom": -2.655, "band_gap_with_spin_orbit_eV": 0.0, "states_at_fermi_level_with_spin_orbit_per_eV_per_atom": 0.09, "dimensions_of_bonding": 3, "is_polar": false, "nearest_neighbours_Å": {"W–O": 1.93, "Ni–S": 2.33, "La–O": 2.45}, "neighbours": {"La": "6 O (2 at 2.45, 2 at 2.53 and 2 at 2.71 Å) and 4 S (1 at 2.98, 1 at 3.04 and 2 at 3.19 Å)", "Ni": "6 S at 2.33 Å and 2 Ni at 2.76 Å [NiS₆ octahedron]", "W": "6 O at 1.93 Å [WO₆ trigonal prism]", "O": "1 W at 1.93 Å and 3 La (1 at 2.45, 1 at 2.53 and 1 at 2.71 Å)", "S": "2 Ni at 2.33 Å (73° apart) and 4 La (1 at 2.98, 1 at 3.04 and 2 at 3.19 Å)"}, "shortest_distances_of_other_pairs_Å": {"La–W": 3.65, "La–Ni": 3.74}, "lowest_mixture_of_other_formulas": [{"formula": "La2W2O9", "space_group": "P2_1/c", "share_of_atoms": 0.464, "formation_energy_eV_per_atom": -3.036, "structure_is_by_analogy": true}, {"formula": "La2O2S", "space_group": "P-3m1", "share_of_atoms": 0.238, "formation_energy_eV_per_atom": -3.46, "structure_is_from": "the Materials Project"}, {"formula": "Ni3S4", "space_group": "Fd-3m", "share_of_atoms": 0.167, "formation_energy_eV_per_atom": -0.484, "structure_is_from": "the Materials Project"}, {"formula": "LaS2", "space_group": "Pnma", "share_of_atoms": 0.071, "formation_energy_eV_per_atom": -2.15, "structure_is_from": "the Materials Project"}, {"formula": "La2OS2", "space_group": "P2_1/c", "share_of_atoms": 0.059, "formation_energy_eV_per_atom": -2.997, "structure_is_from": "the Materials Project"}], "energy_above_that_mixture_meV_per_atom": -13}, "structure": {"cell": {"a": 9.415, "c": 5.526}, "sites": [["La", "6h", 0.4056, 0.0896, 0.25], ["Ni", "2b", 0, 0, 0], ["W", "2c", "1/3", "2/3", 0.25], ["O", "12i", 0.1627, 0.5273, 0.0257], ["S", "6h", 0.0451, 0.8265, 0.25]], "relaxed_in": "r²SCAN", "before_relaxation": {"source": "a calculated one from the Alexandria database", "space_group": "P6_3/m", "cell": {"a": 9.488, "c": 5.566}, "sites": [["La", "6h", 0.4053, 0.0885, 0.25], ["Ni", "2b", 0, 0, 0], ["W", "2c", "1/3", "2/3", 0.25], ["O", "12i", 0.1604, 0.5266, 0.0232], ["S", "6h", 0.0458, 0.8215, 0.25]]}}, "notes_on_the_results": {"notes": ["The states at the Fermi level are averaged over about 0.1 eV. Its bands overlap so little that this average may be what gives it most of them, so they and the Sommerfeld coefficient are only rough.", "Another state ties with parallel spins, which are shown by convention.", "Through its 6 O and 4 S, La shares faces with 4 La and 2 Ni, edges with 4 La and 3 W, and corners with 4 La and 2 Ni. Through its 6 S, Ni shares faces with 6 La and 2 Ni, and corners with 6 La. Through its 6 O, W shares edges with 9 La.", "The formation energy is relative to double hcp La, ferromagnetic fcc Ni, bcc W, O₂ molecules and orthorhombic S₈.", "The La₂W₂O₉ in the mixture lies 4 meV per atom below a measured form, which is in space group P-1 (COD 1507758).", "The relaxed crystal is itself among the listed phases, one from the Materials Project, and the Materials Project or the COD lists a sample in its space group.", "The magnetic order is undecided, since the lowest states are too close to rank with confidence.", "Any gap is under 0.05 eV, as the valence and conduction bands touch or nearly do.", "With spin–orbit coupling it has no gap, as the valence and conduction bands, of both spins together, touch. Without it there is none, as they touch."]}, "run_times": {"relaxation_and_ground_state": ["The learned potential PET-OMat, first guess at the structure, which DFT may not use (28 atoms): 13 s on 4 vCPUs (AMD EPYC).", "r²SCAN single point (28 atoms, 36 k-points, spin-polarised): 24 s on 4 vCPUs (AMD EPYC).", "r²SCAN single point, 16 runs: from 11 s (28 atoms, 175 k-points, light settings) to 2.9 min (56 atoms, 144 k-points, spin-polarised, light settings) on 16 vCPUs (AMD EPYC), summing to 13 min.", "r²SCAN relaxation (28 atoms, 112 k-points, spin-polarised, 6 steps): 27 s on 16 vCPUs (AMD EPYC).", "r²SCAN single point, 3 runs (spin-polarised, light settings): from 39 s (28 atoms, 175 k-points) to 2.3 min (56 atoms, 126 k-points) on 16 vCPUs (AMD EPYC), summing to 3.6 min.", "r²SCAN single point with band energies, 3 runs (28 atoms, 324 k-points, spin-polarised): from 39 s (bands at 15 k-points) to 52 s (bands at 51 k-points) on 16 vCPUs (AMD EPYC), summing to 2.2 min.", "r²SCAN single point with density of states (28 atoms, 54 k-points, 432-point k-mesh for the density of states, spin-polarised): 24 s on 16 vCPUs (AMD EPYC).", "r²SCAN+SOC single point with density of states (28 atoms, 54 k-points, 432-point k-mesh for the density of states): 96 s on 16 vCPUs (AMD EPYC).", "r²SCAN+SOC single point with band energies (28 atoms, 54 k-points, bands at 12 k-points): 48 s on 16 vCPUs (AMD EPYC).", "Together these used 5.8 vCPU-hours."]}}